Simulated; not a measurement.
{"fragment": "CH3CHCH2", "formula": "C3H6", "face": "Ir(211)", "about": "Part of a network of reactions for the thermal atomic layer deposition of Ir on itself. The slab was cut from the crystal at rev-vdW-DF2's lattice (a = 3.859 Å), and is 8.5 Å thick, with its lowest 50% of atoms held. It has (111) terraces three atoms wide, between (100) steps. In rev-vdW-DF2's tests of this slab with Cl, CO and an adatom, a finer k-mesh than the energies' moved an energy of adsorption by up to 0.008 eV (0.4%), a wider cell (where the site was the same) by 0.009 eV (0.5%), and more held layers by 0.02 eV (1.2%), where the percentages are of those energies' mean size.", "method": "Plane-wave PAW DFT. rev-vdW-DF2 made the structures and vibrations, from starts that learned potentials proposed, and r²SCAN+rVV10, optB88-vdW and RPBE are single points on those structures. optB88-vdW is close kin to rev-vdW-DF2, so their agreement shows little, and RPBE has no dispersion, so it binds large fragments too weakly. A star marks what is adsorbed. Each fragment is alone in its cell on a clean face, where a film that grows is crowded and rough. Energies are electronic, with no zero-point energy unless they say so. The slab is Ir72, with its lowest 36 atoms held, in a cell of 1.09 nm² by 25 Å, with a dipole correction. Its k-mesh is 2×2 shifted for structures and 3×3 shifted for energies, which are extrapolated from a Gaussian smearing of 0.2 eV. Each energy had a search for lower electronic states. rev-vdW-DF2's also tested for a magnet, and the other methods have spin only where it found one. Free molecules and solids were relaxed in rev-vdW-DF2 too, in cells and meshes of their own, and each method has one cutoff for them and the slab. Atoms count as bonded within 1.22 times the sum of their covalent radii plus 0.1 Å, and hollows of different stacking aren't told apart. Wavenumbers are with the slab held still, so by the reduced mass the stretch of a bond to one of its atoms is too low, by up to about half where that atom is much the lighter.", "search": "The learned potential PET-MAD relaxed 112 starts, which were made by docking it at random sites. It then tried 64 changes to the lowest. Another learned potential relaxed 144 more starts. DFT relaxed 5 of the proposed structures.", "known_errors": ["Against 9 binding energies of H, O and small molecules on Ru, Rh and Ir, derived from measurements, the mean absolute error was 0.33 eV (29% of the mean size) in rev-vdW-DF2, 0.49 (43%) in r²SCAN+rVV10, 0.33 (29%) in optB88-vdW and 0.29 (25%) in RPBE. In rev-vdW-DF2, all of them were too strong. RPBE's error is mostly that of NH₃ and two alkanes, which it binds too weakly or not at all. In rev-vdW-DF2, 7 differences between them of over 0.2 eV (0.61 on average) were 25% off, and 100% had the right sign. So rev-vdW-DF2 missed our pass mark (0.2 eV and 25%, with differences under 50% off and 85% right in sign). Trends between faces are barely tested. No measured case had a halogen, a precursor or a large ligand, or was on Mo or a compound.", "A random 75 early fragments were searched again, about three times as hard and from another seed. In rev-vdW-DF2 that found a state over 0.1 eV lower (3% of a mean formation energy) in 6 of them, by at most 0.8 eV. The larger ones among them had had about 50 to 65 starts on PET-MAD, where later ones have 112."], "adsorption_energy_eV": {"reaction": "CH3CHCH2(g) → CH3CHCH2*", "rev-vdW-DF2": -2.0, "r²SCAN+rVV10": -2.28, "optB88-vdW": -1.96, "RPBE": -1.1, "range": "1.18 eV, 64% of their mean size (0.32 eV without RPBE)", "signs": "agree"}, "formation_energy_eV": {"reaction": "3 CH4(g) → CH3CHCH2* + 3 H2(g)", "rev-vdW-DF2": 0.83, "r²SCAN+rVV10": 0.89, "optB88-vdW": 0.84, "RPBE": 1.94, "range": "1.11 eV, 99% of their mean size (0.06 eV without RPBE)", "signs": "agree"}, "desorption": {"about": "Whole, by detailed balance with an ideal gas, assuming that every collision sticks with no barrier, on 15 sites a nm². It may react sooner. The adsorbate's atoms vibrate harmonically on a rigid slab, with imaginary modes and those under 50 cm⁻¹ raised to that, which understates the entropy of what is loosely bound.", "°C": [200, 300, 400], "rev-vdW-DF2_zero_point_change_on_adsorbing_eV": 0.01, "free_energy_of_adsorption_at_10_Pa_eV": {"rev-vdW-DF2": [-0.71, -0.45, -0.18], "r²SCAN+rVV10": [-0.99, -0.72, -0.46], "optB88-vdW": [-0.67, -0.41, -0.14], "RPBE": [0.19, 0.46, 0.72]}, "log10_rate_constant_per_s": {"rev-vdW-DF2": [-3.5, 0.1, 2.6], "r²SCAN+rVV10": [-6.4, -2.3, 0.6], "optB88-vdW": [-3.0, 0.5, 2.9], "RPBE": [6.1, 8.1, 9.4], "range": [12.5, 10.4, 8.8], "range_without_RPBE": [3.4, 2.8, 2.3]}}, "in_rev-vdW-DF2": {"bonded": "C to 1 Ir (×2)", "bonds_to_the_slab_Å": {"C1–Ir(s)": [2.12], "C4–Ir(s)": [2.13]}, "own_bonds_Å": {"C1–H2": 1.1, "C1–H3": 1.1, "C1–C4": 1.49, "C4–H5": 1.11, "C4–C6": 1.52, "C6–H7": 1.1, "C6–H8": 1.1, "C6–H9": 1.11}, "bader_charge_e": -0.08, "bader_charges_e": {"C1": -0.14, "H2": 0.04, "H3": 0.04, "C4": -0.1, "H5": 0.03, "C6": 0.03, "H7": 0.01, "H8": 0.01, "H9": 0.0}, "work_function_eV": {"clean": 5.53, "with_it": 5.02}, "d_band_centre_of_the_bonded_atoms_when_clean_eV": -1.9, "largest_move_of_a_slab_atom_Å": 0.05, "wavenumbers_cm-1": "75 88 128 211 234 353 404 518 621 833 868 938 984 1023 1085 1147 1269 1345 1368 1416 1421 2884 2898 2917 2967 2996 3004", "poses_and_their_eV_above_it_on_the_structures_mesh": [["C to 1 Ir (×2)", 0.0], ["C to 1 Ir (×2)", 0.02], ["C to 2 Ir; C to 1 Ir", 0.06], ["C to 1 Ir; C to 2 Ir; H to 1 Ir", 0.07]], "structure_Å": "C1 0.00 0.00 1.90; H2 -0.07 -0.87 2.58; H3 0.97 0.51 2.00; C4 -1.17 0.92 1.95; H5 -2.02 0.47 2.51; C6 -0.90 2.35 2.37; H7 -0.09 2.79 1.77; H8 -1.79 2.99 2.27; H9 -0.58 2.36 3.43; Ir(s) 0.01 -1.01 0.04; Ir(s) -2.08 0.69 0.04"}, "run_times": ["a search for a fragment's poses with the learned potential PET-MAD (81 atoms): 741 s on 16 vCPUs (Intel Xeon).", "relaxations with a learned potential, and not DFT (81 atoms): 29 s on one shared H100.", "rev-vdW-DF2 relaxation of a slab, 6 runs (72 to 81 atoms): 37 to 401 s each on 16 vCPUs (AMD EPYC, Intel Xeon).", "rev-vdW-DF2 single point on a slab, with a search for lower electronic states, 3 runs (72 to 81 atoms): 23 to 320 s each on 16 vCPUs (AMD EPYC).", "r²SCAN+rVV10 single point on a slab, with a search for lower electronic states, 2 runs (72 to 81 atoms): 120 to 367 s each on 16 vCPUs (AMD EPYC, Intel Xeon).", "optB88-vdW single point on a slab, with a search for lower electronic states, 2 runs (72 to 81 atoms): 48 to 56 s each on 16 vCPUs (AMD EPYC).", "RPBE single point on a slab, with a search for lower electronic states, 2 runs (72 to 81 atoms): 37 to 54 s each on 16 vCPUs (AMD EPYC).", "rev-vdW-DF2 force constants of an adsorbate by finite differences in the DFT code, 2 runs (81 atoms): 704 to 1,453 s each on 16 vCPUs (Intel Xeon)."]}